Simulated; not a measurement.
{"formula": "Mn3Sn2", "space_group": "Pnma", "property": "lattice thermal conductivity", "of": {"temperature_K": 600}, "method": {"name": "the phonons' Boltzmann equation with three-phonon, four-phonon and isotope scattering but none by electrons or spins, and wave-like tunnelling between branches, on forces from r²SCAN", "program": "The DFT code, phono3py 4.13 and FourPhonon 1.3, with our own scripts for the force constants", "known_error": "In our test on six metals, against the lattice's part in published calculations that have the electrons' scattering, three came within 15% and three were about 2 to 4 times too high, and four carbides and nitrides that we checked for their high values were 4 to 9 times too high."}, "notes": ["The conductivity is a mean over directions, for the perfect lattice as it is at 0 K, whether or not that survives to this temperature.", "The force constants were fitted to the forces in 70 randomly displaced supercells, without the long-range forces of Born charges, which need a gap.", "The forces are those of the ferromagnetic state that was calculated, at 0 K. Heat that the spins carry is left out, and so is their scattering of phonons. That scattering would lower the lattice's part, above all where the spins are disordered.", "In r²SCAN the crystal has no gap, or one of under 0.1 eV. Heat that electrons carry, which is most of a good metal's, is left out, and so is their scattering of phonons. In our test, InAs, InSb and black phosphorus, whose calculated gaps are under 0.1 eV, came within 13% of their measured conductivities. Cu, TiC and θ-TaN came within 15% of the lattice's part in published calculations that have that scattering, but W was 4 times as high. Al was about 2 to 3.5 times as high as published even without it. TiN, HfN, TaC and NbC, which were checked for their high values, were 4 to 9 times as high as published lattice parts.", "The strongest bonds set the cubic forces' share, which says little of a loosely held atom.", "The carriers' medians are weighted by the heat that each mode carries, and that of the free path needn't be the product of the other two. These medians follow whichever modes still carry the heat, so more scattering can raise them.", "Branches are counted from the lowest at each wavevector.", "The phonons' mesh has 315 wavevectors, and a listed mode's share of the heat is that of all its equivalent wavevectors together. The modes nearest Γ also stand for the longer waves that the mesh misses, so their shares, and those of the lowest frequencies, depend on the mesh.", "Tunnelling between branches is in the conductivity, and is left out of the shares of the heat and of the medians. Tunnelling isn't calculated again for any figure in grains, with one isotope or without four-phonon scattering.", "The grains' walls are taken to scatter every phonon.", "The heat capacity and the diffusivity too are the vibrations' alone.", "The supercells' electrons are smeared by 0.2 eV, which weakens any anomaly that comes from the Fermi surface.", "Wavevectors q are in the reciprocal axes of the conventional cell.", "The values leave out spin–orbit coupling.", "The remaining notes are on the crystal's structure and ground state.", "r²SCAN can give a metal moments that are too large, or that the real one lacks, and can choose the wrong order.", "r²SCAN's large moments on Mn made several metals' volumes over 5% too large in our tests."], "caution": "Some of these results are doubtful; see the notes after them.", "structure": {"cell": {"a": 7.609, "b": 5.597, "c": 8.669}, "sites": [["Mn", "4c", 0.0892, 0.25, 0.1209], ["Mn", "8d", 0.2339, 0.5074, 0.8691], ["Sn", "4c", 0.4019, 0.25, 0.6408], ["Sn", "4c", 0.4388, 0.25, 0.0954]], "relaxed_in": "r²SCAN", "starting_structure": "a calculated one from the Materials Project"}, "values": {"conductivity_W_per_m_K": 1.1, "conductivity_by_axis_W_per_m_K": {"a": 1.1, "b": 1.1, "c": 1.1}, "isotopically_pure_conductivity_W_per_m_K": 1.1, "conductivity_in_100_nm_grains_W_per_m_K": 0.94, "lattice_thermal_diffusivity_mm2_per_s": 0.49, "isochoric_heat_capacity_MJ_per_m3_K": 2.22, "heat_carriers": {"median_free_path_nm": 13, "median_speed_km_per_s": 2.4, "median_lifetime_ps": 4.8, "percent_of_heat_capacity_that_carries_half_the_heat": 0.49}, "frequency_below_which_heat_is_carried_cm-1": {"50%": 41, "90%": 116}, "percent_of_heat_by_frequency_cm-1": {"0 to 40": 46, "40 to 60": 30, "60 to 80": 8, "80 to 100": 3, "100 to 120": 4, "120 to 140": 2, "140 to 160": 1, "160 to 180": 2, "over 180": 4}, "percent_of_heat_by_branch": {"1": 25, "2": 23, "3": 29, "4": 2, "5": 2, "6": 0, "7 to 60": 18}, "modes_that_carry_the_most_heat": [{"branch": 3, "at": "q = (1/7, 0, 0)", "equivalent_wavevectors": 2, "frequency_cm-1": 27, "speed_km_per_s": 4.2, "lifetime_ps": 18, "percent_of_heat": 4.2}, {"branch": 3, "at": "q = (0, 0, 1/5)", "equivalent_wavevectors": 2, "frequency_cm-1": 31, "speed_km_per_s": 3.9, "lifetime_ps": 16, "percent_of_heat": 4.2}, {"branch": 3, "at": "q = (0, 1/9, 0)", "equivalent_wavevectors": 2, "frequency_cm-1": 29, "speed_km_per_s": 4.2, "lifetime_ps": 13, "percent_of_heat": 3.4}, {"branch": 3, "at": "q = (1/7, 1/9, 0)", "equivalent_wavevectors": 4, "frequency_cm-1": 39, "speed_km_per_s": 4.0, "lifetime_ps": 7.3, "percent_of_heat": 2.9}, {"branch": 3, "at": "q = (1/7, 0, 1/5)", "equivalent_wavevectors": 4, "frequency_cm-1": 40, "speed_km_per_s": 3.8, "lifetime_ps": 7.4, "percent_of_heat": 2.9}, {"branch": 3, "at": "q = (1/7, 1/9, 1/5)", "equivalent_wavevectors": 8, "frequency_cm-1": 49, "speed_km_per_s": 3.6, "lifetime_ps": 4.5, "percent_of_heat": 2.8}, {"branch": 3, "at": "q = (0, 1/9, 1/5)", "equivalent_wavevectors": 4, "frequency_cm-1": 42, "speed_km_per_s": 3.8, "lifetime_ps": 6.7, "percent_of_heat": 2.6}, {"branch": 1, "at": "q = (1/7, 1/9, 1/5)", "equivalent_wavevectors": 8, "frequency_cm-1": 30, "speed_km_per_s": 2.4, "lifetime_ps": 8.2, "percent_of_heat": 2.3}], "heat_capacity_weighted_anharmonic_linewidth_percent_of_frequency": 4.6, "cubic_forces_at_classical_thermal_displacements_percent_of_harmonic": 26, "four_phonon_percent_of_heat_carrying_phonons_scattering": 9, "tunnelling_percent_of_conductivity": 21}, "ground_state": {"method": "r²SCAN", "program": "dft", "energy_above_hull_meV_per_atom": 0, "magnetic_order": "ferromagnetic", "kind_of_order_is_decided_in_this_method": false}, "notes_on_the_results": {"notes": ["The conductivity would be 8% higher without four-phonon scattering, and unchanged in the relaxation-time approximation.", "Our own correction for the longest sound waves, which phono3py's mesh samples poorly, gives 14% of the conductivity.", "At 600 K its phonons are strongly damped. Heat then also shifts their frequencies, which is left out, and can change the value by a third or more.", "A separate calculation of its harmonic spectrum, by frozen waves, found no imaginary mode at its own wavevectors.", "The remaining notes are on the crystal's structure and ground state.", "Learned potentials relaxed some other structures of this formula and put them higher, and DFT didn't calculate them, so one may still be lower.", "The magnetic order is undecided, since the lowest states are too close to rank with confidence."]}, "run_times": {"this_property": ["Drawing of randomly displaced supercells: 2 s on 4 vCPUs (AMD EPYC).", "r²SCAN single point, 72 runs (spin-polarised): from 1.7 min (60 atoms, 18 k-points) to 5.9 min (100 atoms, 18 k-points) on 16 vCPUs, summing to 3.9 h.", "r²SCAN single point, 2 runs (100 atoms, 40 k-points, spin-polarised): 4.1 to 4.3 min each on 32 vCPUs (AMD EPYC).", "phono3py and FourPhonon, phonon Boltzmann transport with three-phonon scattering and randomly sampled four-phonon processes, after a fit of force constants to given forces (20 atoms, 315 three-phonon q-points): 4.8 min on 16 vCPUs (AMD EPYC).", "Together these used 68 vCPU-hours."]}}